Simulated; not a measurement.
{"material": "amorphous Hf₇₅Mg₂₅ oxide", "nominal_atomic_percent": {"Hf": 27.27, "Mg": 9.09, "O": 63.64}, "how_its_cells_were_made": "The learned potential PET-MAD-S 1.6 cooled 6 melts of about 99 atoms (starting temperature 4100 to 4200 K) at 91 to 93 K/ps, with its pressure corrected to DFT's, to 45% of their starting temperature, and then to 300 K in a few ps. VASP, in r²SCAN+rVV10 without spin, then relaxed each glass's atoms and volume at 0 K. Springs kept the hot anions from pairing. So fast a quench leaves more disorder than a real glass has, and the composition may really crystallise or unmix.", "cell": "Number 1 of 6. One cell's values scatter about the glass's.", "atoms_in_the_cell": {"Hf": 27, "Mg": 9, "O": 63}, "structure": {"method": "A learned potential's quench, last relaxed in r²SCAN+rVV10 by our DFT code.", "cubic_cell_side_angstrom": 10.557, "positions_angstrom": {"Hf": [[7.52, 9.96, 10.25], [1.51, 7.97, 5.23], [9.05, 0.22, 7.62], [8.7, 1.37, 2.22], [8.73, 3.21, 8.96], [4.46, 4.08, 3.23], [4.34, 9.0, 10.17], [0.69, 3.77, 0.46], [5.85, 1.65, 8.22], [6.3, 4.15, 0.77], [9.37, 3.32, 5.74], [6.22, 4.47, 5.93], [1.09, 8.4, 8.89], [1.62, 4.31, 5.64], [2.53, 0.78, 7.66], [1.33, 2.09, 3.08], [8.7, 4.47, 3.03], [6.78, 1.36, 5.01], [3.82, 6.96, 7.69], [2.61, 9.3, 2.38], [3.42, 3.82, 8.37], [9.12, 6.53, 9.64], [7.33, 7.18, 1.8], [5.32, 7.52, 4.93], [3.06, 6.0, 0.42], [5.95, 10.06, 2.5], [10.15, 8.67, 1.48]], "Mg": [[3.82, 1.65, 0.65], [6.3, 9.04, 7.34], [0.52, 0.65, 10.48], [3.67, 10.29, 5.21], [9.31, 6.34, 6.52], [6.29, 5.97, 8.77], [0.63, 6.1, 3.11], [0.4, 0.4, 4.99], [8.58, 8.91, 4.68]], "O": [[8.39, 2.52, 4.05], [8.14, 5.4, 8.11], [9.33, 6.15, 2.08], [7.91, 3.21, 1.48], [5.0, 5.54, 4.51], [2.13, 2.73, 7.21], [4.27, 0.8, 6.88], [4.43, 8.51, 6.45], [10.4, 0.6, 3.07], [7.62, 0.19, 3.59], [5.68, 3.05, 4.5], [4.44, 5.4, 9.32], [8.08, 4.99, 5.15], [7.03, 8.18, 5.64], [5.61, 6.17, 6.85], [4.53, 5.26, 1.51], [2.39, 0.45, 3.57], [3.91, 2.02, 9.25], [8.51, 8.11, 0.24], [2.88, 7.45, 9.46], [2.81, 9.96, 9.13], [1.95, 7.7, 7.16], [7.44, 2.86, 6.56], [5.63, 10.49, 9.38], [0.58, 2.37, 5.06], [6.81, 0.4, 6.79], [1.91, 2.1, 1.07], [9.27, 10.48, 5.72], [4.16, 10.39, 1.38], [6.86, 5.28, 2.55], [3.37, 8.53, 4.16], [2.98, 5.21, 6.93], [1.83, 10.2, 6.11], [8.56, 8.52, 2.75], [10.53, 4.69, 6.71], [5.97, 8.08, 3.11], [0.35, 7.39, 10.53], [6.67, 3.36, 9.5], [3.51, 7.86, 1.23], [10.12, 7.75, 5.3], [5.0, 2.82, 1.69], [1.63, 5.26, 1.64], [2.12, 4.47, 9.8], [7.13, 5.98, 0.02], [9.34, 10.51, 0.71], [9.71, 4.7, 10.1], [5.22, 0.29, 4.2], [0.96, 8.15, 2.99], [8.01, 9.23, 8.42], [1.9, 6.13, 4.72], [2.69, 3.49, 3.89], [10.06, 7.38, 8.12], [9.67, 2.21, 7.44], [7.88, 1.25, 9.07], [10.25, 2.32, 9.98], [6.96, 0.69, 1.23], [5.39, 7.87, 8.84], [10.25, 3.05, 2.15], [10.42, 4.6, 4.17], [0.26, 10.29, 8.61], [5.12, 3.42, 7.32], [1.29, 9.71, 0.88], [6.19, 8.76, 0.76]]}}, "density": {"method": "The volume that VASP's r²SCAN+rVV10 gave after the learned potential's quench.", "known_error": "It was 4% from the measured density (root mean square) in 45 oxide glasses and dense films.", "g_per_cm3": 8.53}, "thermal_conductivity": {"method": "Calculated by the harmonic theory of Allen and Feldman, in r²SCAN+rVV10 without spin, by our plane-wave PAW DFT code. That relaxed the cell's atoms again at its volume, to 0.003 eV/Å, and found its force constants by perturbation theory, at 500 eV and Γ. They were interpolated to 4×4×4 wavevectors, with the long-ranged forces of the Born charges. A mode's diffusivity sums its couplings to the others by the heat flux, and we gave that sum's delta function a Gaussian's standard deviation of 1.2 meV, which is four spacings of the lower half of the modes. The modes have Bose–Einstein statistics, and the structure is frozen at every temperature. Anharmonicity, the long free paths of sound waves, any electrons' heat and a film's interfaces are left out.", "known_error": "It usually reads low, and it failed its check on films. For about 55 bulk oxide glasses at room temperature, it gave a median 0.8 of the measured value, and 0.65 to 1.1 for eight in ten. About a quarter of those were measured as diffusivities, which we multiplied by our own heat capacities. For 19 oxide and nitride films the median was 0.8 too, but that range was 0.5 to 1.6, and it predicted the changes between one laboratory's films no better than assuming none. In–Zn and In–Ga–Zn oxides read 0.45 to 0.75, and no oxide of Hf or Zr could be checked. Other temperatures are nearly unchecked, and the cold values can be much lower still, as Si₃N₄'s was at 100 K.", "at_300_k_w_per_m_k": 0.865, "along_x_y_and_z_at_300_k_w_per_m_k": [0.862, 0.879, 0.852], "by_temperature_w_per_m_k": {"100 K": 0.411, "150 K": 0.577, "200 K": 0.705, "250 K": 0.798, "300 K": 0.865, "400 K": 0.947, "500 K": 0.993, "600 K": 1.02}}, "dielectric_response": {"method": "Perturbation theory in r²SCAN+rVV10 by our DFT code, on a shifted 2×2×2 mesh, with the ions' part from the harmonic modes at Γ. One soft mode can dominate that part in a cell.", "known_error": "These weren't themselves checked against measurements. In 356 oxide cells both constants were a median 2% above those of a method in VASP, whose static constant erred by about 25% against measured oxides. That one was 1.6 to 1.8 times too high for five of nine films with much La or Zr, and only 0.4 to 0.6 of the four highest measured constants, those of Nb₂O₅, SrTa₂O₆, LaLuO₃ and a bismuth borate.", "electronic_dielectric_constant": 4.13, "static_dielectric_constant": 16.5, "mean_born_charges_e": {"Hf": 4.83, "Mg": 2.18, "O": -2.38}}, "run_times": ["r²SCAN+rVV10 relaxation, perturbation theory with a field and Allen–Feldman sums in our DFT code (99 atoms): 810 s on 16 vCPUs (AMD EPYC)."]}